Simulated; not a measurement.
{"formula": "Na2MnGe2Se6", "space_group": "I4/mcm", "property": "the paramagnet's gap, local moments and mass enhancement, from its d electrons' repulsion", "method": {"name": "DFT+DMFT, starting from the crystal as relaxed in r²SCAN+rVV10", "program": "w2dynamics 1.1.5; Quantum ESPRESSO 7.5; TRIQS 4.0.2", "settings": {"double_counting": "following", "bands": "pbesol", "kelvin": 600, "anion_u": true}, "run_in": "PBEsol+DMFT at 600 K", "by_quantity": ["band gap: PBEsol+DMFT at 600 K, paramagnetic"], "in_general": "Dynamical mean-field theory solves open d shells' density–density repulsion by quantum Monte Carlo, without magnetic order, spin–orbit coupling or correlations between atoms. It starts from DFT, with a fixed U lowering anions' p levels. U is from linear response (±0.5 eV), and J 70% of the atom's. Gaps are mostly within 1 eV of measurement (Fe₂O₃'s is nearly doubled), γ within about threefold. Some Mott insulators stay metallic. This calculation starts from PBEsol's bands. In our tests, whose pseudopotentials kept their model core charges, its gaps on r²SCAN's and PBEsol's bands differed by up to about 0.8 eV, either way. On r²SCAN's bands with those pseudopotentials, over a third of the high-spin oxides of Mn, Fe and Co didn't settle, and so got no values. On PBEsol's, the fluoride MnF₂'s gap is 2 to 4 eV too narrow. Quantum ESPRESSO gives the bands and U. TRIQS gives the orbitals and lattice sums, and w2dynamics the Monte Carlo, which TRIQS repeats. Our own scripts run the loop, fit the self-energy, and derive gaps, masses and γ.", "caveats": ["A broad band may give none, though it holds many states. The gap is found from a self-energy that is continued from imaginary frequencies, so gaps that differ by under about 0.4 eV may differ only by noise.", "Hund's coupling, the double counting and the use of a U on anions were chosen here to suit measured gaps, masses and heat capacities, perhaps including this crystal's."]}, "notes": ["DFT+DMFT of the paramagnet at 600 K, by w2dynamics and TRIQS on Quantum ESPRESSO's PBEsol bands without spin. The p levels are lowered by a fixed U, from linear response in other compounds: 3 eV on Se. The d shells have U from linear response and J at 70% of the free atom's: 6.1 and 0.76 eV for Mn."], "structure": {"cell": {"a": 7.745, "c": 18.98}, "sites": [["Na", "8f", 0, 0, 0.1116], ["Mn", "4b", 0, 0.5, 0.25], ["Ge", "8g", 0, 0.5, 0.0848], ["Se", "8h", 0.1639, 0.6639, 0], ["Se", "16l", 0.1712, 0.6712, 0.3411]], "relaxed_in": "r²SCAN+rVV10", "starting_structure": "a measured one from the Crystallography Open Database"}, "values": {"paramagnet's_state_by_DMFT_(insulator_semimetal_bad_metal_damped_metal_or_Fermi_liquid)": "insulator", "paramagnet's_gap_by_DMFT_in_eV": 2.0, "magnetic_ions'_share_of_the_states_at_the_poorer_edge_of_the_gap_by_DMFT_taken_as_0_if_there_is_no_gap_or_a_wide_band_sets_it_in_%": 3, "mass_enhancement_by_DMFT": null, "electronic_heat_capacity_coefficient_γ_by_DMFT_per_formula_unit_in_mJ/(mol_K²)": null, "paramagnet's_largest_lasting_local_moment_along_one_axis_by_DMFT_in_μB": 4.8, "largest_instantaneous_local_moment_along_one_axis_by_DMFT_in_μB": 4.81}, "notes_on_the_results": {"notes": ["The paramagnet is an insulator, with a gap of 2.0 eV, where the bands have none. In their nearest 0.5 eV, the main bodies of states are 23% Mn d on the filled side and 3% Mn d on the empty one.", "Mn's d shell holds 5.11 electrons with its share of the bonds (5.74 in the bands), and that number fluctuates by ±0.42. Electrons in each orbital, lowest level first (x lies along a, and z at right angles to a and b): dz² 1.00; dx²−y² 1.01; dxy 1.02; dxz and dyz 1.04 × 2.", "Mn's moment is 4.81 μB at any instant, as a root mean square along one axis, and 4.79 μB of that lasts rather than being screened. Its d states peak at about −2.5 and +3.8 eV from the middle of the gap. Peaks that lie over 1 eV away are rough, and may merge. A broad band may give none, though it holds many states. The gap is found from a self-energy that is continued from imaginary frequencies, so gaps that differ by under about 0.4 eV may differ only by noise."]}, "run_times": {"this_calculation": ["Quantum ESPRESSO, DFPT@PBEsol linear-response Hubbard U with its ground state, 2 runs (22 atoms, 1 perturbed atom): 10 min (coarse k- and q-meshes) and 40 min (coarse k-mesh, q-mesh spanning at least 12 Å) on 16 vCPUs (AMD EPYC)."]}}